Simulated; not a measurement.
{"formula": "Y2Te2S", "space_group": "Ibam", "property": "effective masses", "method": {"name": "r²SCAN+rVV10 without spin–orbit coupling or phonons, as the bare bands' conductivity masses, averaged over each edge's carriers at 300 K", "program": "The DFT code and BoltzTraP2 26.3.1"}, "notes": ["A carrier's mass is the harmonic mean over directions.", "The distance to the next band is the least at one k-point, among the states within 0.1 eV of the edge.", "Spin–orbit coupling on its heavy atoms can change the masses markedly.", "Coordinates of k are in the reciprocal axes of the conventional cell."], "caution": "Some of these results are doubtful; see the notes after them.", "structure": {"cell": {"a": 7.928, "b": 11.557, "c": 6.384}, "sites": [["Y", "8j", 0.2335, 0.1002, 0], ["Te", "8j", 0.1274, 0.3524, 0], ["S", "4a", 0, 0, 0.25]], "relaxed_in": "r²SCAN+rVV10", "starting_structure": "a calculated one from the Alexandria database"}, "values": {"electron_mass_mₑ": 0.41, "electron_masses_by_direction_mₑ": {"along b": 0.28, "along c": 0.36, "along a": 1.1}, "electron_density_of_states_mass_mₑ": 0.47, "effective_density_of_conduction_states_at_300_K_per_cm3": 8.1e+18, "conduction_bottom_at": "zone-boundary point k = (0, 1, 0)", "distance_to_the_next_conduction_band_eV": 0.97, "hole_mass_mₑ": 0.31, "hole_masses_by_direction_mₑ": {"along c": 0.16, "along b": 0.48, "along a": 0.77}, "hole_density_of_states_mass_mₑ": 0.37, "effective_density_of_valence_states_at_300_K_per_cm3": 5.6e+18, "valence_top_at": "Γ", "distance_to_the_next_valence_band_eV": 0.62}, "ground_state": {"method": "r²SCAN+rVV10", "program": "dft", "energy_above_hull_meV_per_atom": 60, "magnetic_order": "none"}, "notes_on_the_results": {"notes": ["The gap of these bands, 0.23 eV, is well under HSE06's with spin–orbit coupling, 0.44, so a light band's mass is probably too light.", "The remaining notes are on the crystal's structure and ground state.", "In r²SCAN+rVV10, a gap as narrow as this crystal's is often half the real one, or less."], "on_the_method": {"known_error": "These bands' gap is far from HSE06's, which our tests don't cover, and a light band's mass can then be off by a factor of two or more."}}, "run_times": {"this_property": ["r²SCAN+rVV10 single point with band energies, 6 runs (10 atoms, 72 k-points): from 7 s (bands at 38 k-points) to 20 s (bands at 236 k-points) on 16 vCPUs (AMD EPYC), summing to 81 s.", "BoltzTraP2, band interpolation and Boltzmann transport (10 atoms, 2 bands, 641 irreducible k-points): 19 s on 4 vCPUs (AMD EPYC).", "Together these used 23 vCPU-minutes."]}}